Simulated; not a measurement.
{"formula": "V2RhC", "space_group": "R3m", "property": "Bader charges", "method": {"name": "r²SCAN, with Bader's analysis of the density", "program": "our DFT code", "known_error": "In our tests on over 100 crystals, our DFT code's and VASP's mean charges of an element differed by 0.01 e in the median, and by about 0.3 e at most, in perchlorates, where our DFT code's match a calculation with all the electrons."}, "notes": ["Sites are numbered by element in the order of the structure's list, and are given only where an element's atoms differ by 0.05 e or more.", "A Bader charge is not an oxidation state: in a salt it's usually smaller, and in an alloy it also counts how the atoms share the space.", "Our own script averages the atoms' charges, and gives any maximum of the density on a bond between two like atoms of a non-metal or metalloid to those atoms.", "Electrons between the atoms, as in an electride, count as an atom's unless the density has a maximum there."], "structure": {"cell": {"a": 2.853, "c": 19.343}, "sites": [["V", "3a", 0, 0, 0], ["V", "3a", 0, 0, 0.2164], ["Rh", "3a", 0, 0, 0.44], ["C", "3a", 0, 0, 0.6081]], "relaxed_in": "r²SCAN", "starting_structure": "a calculated one from the Alexandria database"}, "values": {"mean_charges_e": {"V": 1.3, "Rh": -0.84, "C": -1.76}, "charges_of_unlike_sites_e": {"V1": 1.34, "V2": 1.26}, "mean_basin_volumes_Å3": {"V": 8.8, "Rh": 17.8, "C": 10.0}}, "ground_state": {"method": "r²SCAN", "program": "our DFT code", "energy_above_hull_meV_per_atom": 28, "magnetic_order": "none"}, "run_times": {"this_property": ["Our DFT code, r²SCAN single point with Bader charges (4 atoms, 6,125 k-points): 39 s on 4 vCPUs (Intel Xeon)."]}}